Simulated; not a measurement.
{"formula": "RhSi", "space_group": "Pnma", "property": "surface energy and work function", "of": {"face": "(0 1 1)", "termination": "Si, with Rh at 0.72 Å beneath it as cut"}, "method": {"name": "r²SCAN on a slab", "program": "our DFT code", "known_error": "In our r²SCAN tests, work functions were 0.2 eV too low on average and up to 0.7 (37 faces of 16 crystals), and five elements' mean surface energies within 21% of measurement; compounds' are untested."}, "notes": ["The surface stress is rough: in our test on one face of a metal, it went from 0.8 to 1.9 N/m with the mesh and the thickness.", "The cut breaks 20.4 Rh–Si (2.41 to 2.51 Å), 15.3 Rh–Rh (3.01 to 3.09 Å) and 5.1 Si–Si (2.66 Å) bonds per nm², for the two new faces together.", "The slab is bare and stoichiometric. A learned potential (PET-OMat) chose its cut and starting positions, from which r²SCAN relaxed it. A reconstruction may have been missed, and no other thickness was tried."], "caution": "The crystal's structure or ground state is in some doubt; see the notes after the results.", "values": {"surface_energy_J_per_m2": 1.58, "work_function_eV": 4.74, "tensile_surface_stress_averaged_over_directions_N_per_m": -0.8, "outer_atoms_move_out_from_slab_middle_A": {"Si": -0.29}}, "structure": {"cell": {"a": 5.545, "b": 3.089, "c": 6.379}, "sites": [["Rh", "4c", 0.0021, 0.25, 0.2026], ["Si", "4c", 0.1838, 0.25, 0.5568]], "relaxed_in": "r²SCAN", "starting_structure": "a calculated one from the Materials Project", "slab": {"atoms": 32, "thickness_A": 11.1, "surface_cell": {"a": 5.54, "b": 7.09, "gamma": 90.0}}}, "ground_state": {"method": "r²SCAN", "program": "our DFT code", "energy_above_hull_meV_per_atom": 0, "magnetic_order": "none"}, "notes_on_the_results": {"notes": ["The remaining notes are on the crystal's structure and ground state.", "Only estimates put some other structures of this formula higher, so one may still be lower. They rest partly on a stored DFT result in VASP's r²SCAN, shifted by a fit to the scale of our DFT code's r²SCAN, and partly on a structure that a learned potential relaxed, and DFT didn't."]}, "run_times": {"this_property": ["The learned potential PET-OMat, first guess at the structure, which DFT may not use (8 atoms): 10 s on 4 vCPUs (AMD EPYC).", "The learned potential PET-OMat, screening and relaxations of candidate slabs, 3 runs (at most 112 atoms): from 32 s (1 face) to 2.3 min (14 faces) on 16 vCPUs, summing to 3.5 min.", "Our DFT code, r²SCAN relaxation in a fixed cell (32 atoms, 42 k-points, cell with vacuum, 5 steps): 53 s on 4 vCPUs (AMD EPYC 9R45).", "Our DFT code, r²SCAN relaxation in a fixed cell, 2 runs (cell with vacuum): 16 s (16 atoms, 84 k-points, 6 steps) and 21 s (24 atoms, 60 k-points, 4 steps) on 16 vCPUs (AMD EPYC).", "Our DFT code, r²SCAN single point, 2 runs: 27 s (8 atoms, 1,920 k-points) and 2.2 min (32 atoms, 80 k-points, cell with vacuum) on 4 vCPUs.", "Our DFT code, r²SCAN single point, 4 runs: from 14 s (8 atoms, 1,980 k-points) to 23 s (24 atoms, 126 k-points, cell with vacuum) on 16 vCPUs (AMD EPYC), summing to 71 s.", "Together these used 99 vCPU-minutes.", "These runs were for 3 cuts of its faces together."]}}